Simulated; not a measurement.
{"formula": "C8H7NO3", "space_group": "Pc", "property": "effective masses", "method": {"name": "r²SCAN+rVV10 without spin–orbit coupling or phonons, as the bare bands' conductivity masses, averaged over each edge's carriers at 300 K", "program": "The DFT code and BoltzTraP2 26.3.1"}, "notes": ["A carrier's mass is the harmonic mean over directions.", "The distance to the next band is the least at one k-point, among the states within 0.1 eV of the edge.", "Values are capped at 50 mₑ. A heavier mass is only rough, and the interpolation's noise can make it far too light.", "Coordinates of k are in the reciprocal axes of the conventional cell.", "The remaining notes are on the crystal's structure and ground state.", "In a crystal of molecules, the gap in r²SCAN+rVV10 was typically 35 to 45% narrower than by G₀W₀ in our tests."], "values": {"electron_mass_mₑ": 3.5, "electron_masses_by_direction_mₑ": {"at 24° from a": 2.4, "along b": 2.4, "at 11° from [10−1]": 29}, "electron_density_of_states_mass_mₑ": 4.9, "effective_density_of_conduction_states_at_300_K_per_cm3": 2.7e+20, "conduction_bottom_at": "zone-boundary point k = (0.5, 0, 0)", "distance_to_the_next_conduction_band_eV": 0.0, "hole_mass_mₑ": 8.5, "hole_masses_by_direction_mₑ": {"along a": 5.2, "along b": 6.4, "along c": "over 50"}, "hole_density_of_states_mass_mₑ": 14, "effective_density_of_valence_states_at_300_K_per_cm3": 1.4e+21, "valence_top_at": "zone-boundary point k = (0.5, 0, 0)", "distance_to_the_next_valence_band_eV": 0.0}, "structure": {"cell": {"a": 8.115, "b": 3.671, "c": 11.431, "beta": 89.7}, "sites": [["C", "2a", 0, 0.0373, 0], ["C", "2a", 0.1656, 0.1531, 0.0368], ["C", "2a", 0.2172, 0.0759, 0.1503], ["C", "2a", 0.2745, 0.3252, 0.9594], ["C", "2a", 0.375, 0.1617, 0.1866], ["C", "2a", 0.4326, 0.4101, 0.9942], ["C", "2a", 0.4841, 0.3278, 0.1078], ["C", "2a", 0.7363, 0.3211, 0.2283], ["H", "2a", 0.132, 0.0559, 0.7101], ["H", "2a", 0.2348, 0.3911, 0.8715], ["H", "2a", 0.4148, 0.0969, 0.2742], ["H", "2a", 0.5176, 0.4576, 0.4342], ["H", "2a", 0.7085, 0.4144, 0.5792], ["H", "2a", 0.8613, 0.4331, 0.2247], ["H", "2a", 0.8487, -0.0305, 0.3713], ["O", "2a", 0.69, 0.1196, 0.309], ["O", "2a", 0.9075, 0.1413, 0.563], ["O", "2a", 0.96, 0.1365, 0.8926], ["N", "2a", 0.6451, 0.4254, 0.1368]], "relaxed_in": "r²SCAN+rVV10", "starting_structure": "a measured one from the Crystallography Open Database"}, "ground_state": {"method": "r²SCAN+rVV10", "program": "dft", "energy_above_hull_meV_per_atom": 175, "magnetic_order": "none"}, "notes_on_the_results": {"notes": ["Holes, whose edge lies at the zone-boundary point k = (0.5, 0, 0): 5.16 mₑ along a, 6.39 along b and 360 along c, with a harmonic mean of 8.49. Their density-of-states mass, with all bands and valleys, is 14.3 mₑ. At the edge's own wavevector, the next band lies 0.02 eV lower. Among the states within 0.1 eV of the edge, that vertical distance falls to zero.", "The remaining notes are on the crystal's structure and ground state.", "Its volume ends 7% smaller than in the measured structure from which it began. The calculation leaves out thermal and zero-point expansion."], "on_the_method": {"known_error": "We have no test on crystals of molecules or on bands as narrow as its electrons' and holes', whose masses depend strongly on the functional, and whose real carriers often hop as small polarons."}}, "run_times": {"this_property": ["r²SCAN+rVV10 single point with band energies, 5 runs (38 atoms, 24 k-points): from 12 s (bands at 50 k-points) to 47 s (bands at 320 k-points) on 16 vCPUs (AMD EPYC), summing to 2.5 min.", "BoltzTraP2, band interpolation and Boltzmann transport (38 atoms, 4 bands, 562 irreducible k-points): 4 s on 4 vCPUs (AMD EPYC).", "Together these used 40 vCPU-minutes."]}}